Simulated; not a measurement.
{"formula": "Sc2MgNi2", "space_group": "P4/mbm", "property": "optical response and colour of a metal", "method": {"name": "r²SCAN", "program": "dft", "known_error": "In our tests on 21 metals, its reflectance near 633 nm missed the measured one by 4 percentage points in the median, but by 19 to 28 in copper, TiN and AuAl₂, and in an earlier test by 38 in VN."}, "notes": ["The spectrum is that of independent particles, without local fields or spin–orbit coupling. The free electrons' damping isn't calculated, but taken as 0.1 eV. The transitions between bands are smeared by 0.1 eV, and their lifetimes, which would smooth peaks and dips, are left out.", "A reflectance is a flat surface's at normal incidence, and the colour is that of its mirror reflection in daylight. They and ε are means over polarisations. The film is free-standing and has that mean ε, and the sunlight is AM1.5G. The sphere is far smaller than the wavelength, and a value for a range is a mean over photon energy.", "The lowest plasmon is taken as the first energy at which ε₁ rises through zero with an ε₂ under 2, or under 5 if that zero is sharp. The strongest peak of energy loss can lie far higher. Over 8 eV ε₁ often grazes zero, so the plasmon can be many eV wide, and another zero could have counted. Its energy hasn't been tested against measurement."], "structure": {"cell": {"a": 7.179, "c": 3.312}, "sites": [["Sc", "4g", 0.1616, 0.6616, 0], ["Mg", "2b", 0, 0, 0.5], ["Ni", "4h", 0.3709, 0.8709, 0.5]], "relaxed_in": "r²SCAN", "starting_structure": "a calculated one from the Open Quantum Materials Database"}, "values": {"unscreened_plasma_energy_of_free_electrons_eV": 3.91, "least_unscreened_plasma_energy_over_polarisations_eV": 2.82, "polarisation_of_plasmon_and_onset": "across c", "lowest_plasmon_eV": 12.54, "interband_onset_eV": null, "reflectance_percent": {"450 nm": 54, "550 nm": 53, "633 nm": 59, "650 nm": 60}, "permittivity_at_633_nm": {"ε1": -6.1, "ε2": 14}, "interband_ε2": {"0.5 eV": 92, "0.75 eV": 59, "1 eV": 36, "1.25 eV": 29, "1.5 eV": 20, "2 eV": 14, "3 eV": 11, "5 eV": 5.6}, "plasmonic_quality_−ε1/ε2_at_633_nm": 0.44, "colour_CIELAB": {"L*": 78, "a*": 4, "b*": 0, "C*": 4}, "sunlight_absorbed_by_an_opaque_piece_percent": 36, "daylight_through_a_10_nm_film_percent": 31, "width_of_hyperbolic_range_eV": 0.0, "absorption_of_a_small_sphere_in_water_um2_per_um3": {"400 to 700 nm": 20, "700 to 1350 nm": 5.1}, "mean_interband_ε2_from_800_to_2500_nm": 42}, "ground_state": {"method": "r²SCAN", "program": "dft", "energy_above_hull_meV_per_atom": 21, "magnetic_order": "none"}, "notes_on_the_results": {"notes": ["The free electrons' plasma energy is 3.91 eV (4.4 across c and 2.8 along c). The plasmon is given for light polarised across c, where the crystal conducts best. With the transitions between bands, the lowest plasmon lies at 12.54 eV, where that polarisation's ε₁ rises through zero and ε₂, with the free electrons' part, is 0.63.", "For light polarised across c, the ε₂ of the transitions between bands is already over 1 at 0.3 eV, the lowest energy that is looked at, so no onset is given. A clear window, in which it stays under 1 just above the plasmon, is looked for only where the plasmon lies under 5 eV.", "At 633 nm, depending on the polarisation, it reflects 58% across c and 61% along c, a contrast of 3 points.", "The absorption of a small sphere of it in water has no strong, clear peak between 0.5 and 5 eV, but rises to 91 μm² per μm³ by 5 eV. The sphere's plasmon needs ε₁ near −3.5 and a small ε₂.", "From 2.35 eV to 2.57 eV, ε₁ is negative for one polarisation and positive for another. But to count as hyperbolic it has to be larger in size than ε₂ in both, and no such range is 0.05 eV wide. Within that stretch it comes nearest at 2.44 eV, where ε is −4.6 + 14i across c and 2.1 + 14i along c."]}, "run_times": {"this_property": ["r²SCAN single point with independent-particle optics (10 atoms, 350 k-points, 175-point k-mesh for the optics, 161 bands, k·p interpolation between the k-points): 82 s on 4 vCPUs (AMD EPYC)."]}}